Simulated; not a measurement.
{"formula": "Rb2NiBr6", "space_group": "Fm-3m", "property": "orbital make-up of the electronic states", "method": {"name": "r²SCAN+U+rVV10 (U = 2.4 eV on Ni), with Löwdin's projections of the states", "program": "our DFT code", "known_error": "In our tests on eleven compounds of Cr to Ni, VASP's U, which acts on other orbitals than our DFT code's, gave the d states 1 to 9 points more of the valence edge, in one made the lowest empty state another band's, and moved the d states' centre up by up to 0.4 eV and the anion's p down by up to 0.6 in the five where those were compared, while another choice of orbitals often changes a share by 10 to 60% of itself."}, "notes": ["Our DFT code projects the states on free atoms' orbitals, made orthogonal by Löwdin's method, and our own script averages over energy, so counts and shares are approximate.", "A shell's centre is the mean energy of the middle 80% of its filled states, over all its element's atoms, and its marks are the means around their 10% and 90% points. Its count includes its share of the bonds, so a formally empty shell has one too.", "Energies are from the Fermi level, and states are counted down to −12 eV, or −17 for Rb 4p and Br 4p. A shell may have gaps between its marks, so its centre is a mean and needn't be a level. Weight in a distant band can pull a mark far out, and the centre too.", "The U lowers the filled states of the shell that it acts on and raises the empty ones, so these figures depend on its size.", "Densities of states are of both spins, and are converged to about 5%, except beside narrow peaks and in dips. Those at the Fermi level are averaged over about 0.1 eV, so beside a steep edge they take in its tail.", "The empty d shell of Rb isn't projected on, though those of Ca, Sr and Ba are. So the other atoms' figures take in part of that weight, and can read up to about a fifth higher than they would beside one of those three.", "The rest of the states lies in shells that aren't named, such as most elements' outer s, or in no orbital, as between the atoms. Most metals' empty p shells aren't projected on, so their neighbours' counts and shares take in part of that weight.", "These states are calculated without spin–orbit coupling, which would split Br 4p and Rb 4p.", "The remaining notes are on the crystal's structure and ground state.", "r²SCAN+U+rVV10 can choose the wrong magnetic order, or give one to a crystal that really has none."], "caution": "The crystal's structure or ground state is in some doubt; see the notes after the results.", "values": {"filled_shells": {"Rb 4p": {"electrons_per_atom": 6.0, "centre_eV": -9.2, "lower_mark_eV": -9.2, "upper_mark_eV": -9.2}, "Ni 3d": {"electrons_per_atom": 8.4, "centre_eV": -3.49, "lower_mark_eV": -4.6, "upper_mark_eV": -1.6}, "Br 4p": {"electrons_per_atom": 5.4, "centre_eV": -1.64, "lower_mark_eV": -3.7, "upper_mark_eV": -0.4}}, "states_at_the_fermi_level_per_eV_per_atom": 0.51, "mean_states_per_eV_per_atom_in_ranges_from_the_fermi_level": {"−1.5 to 0 eV": 1.29, "−0.3 to 0 eV": 0.85, "0 to 0.3 eV": 0.27, "0 to 1.5 eV": 0.15}, "shares_at_the_fermi_level_percent": {"Br 4p": 95, "Ni 3d": 4, "the rest": 1}, "states_at_the_fermi_level_per_eV_per_atom_of_its_element": {"Ni 3d": 0.18, "Br 4p": 0.73}}, "structure": {"cell": {"a": 10.15}, "sites": [["Rb", "8c", 0.25, 0.25, 0.25], ["Ni", "4a", 0, 0, 0], ["Br", "24e", 0.2404, 0, 0]], "relaxed_in": "r²SCAN+U+rVV10 (U = 2.4 eV on Ni)", "starting_structure": "a calculated one from the Alexandria database"}, "ground_state": {"method": "r²SCAN+U+rVV10", "program": "our DFT code", "energy_above_hull_meV_per_atom": 101, "magnetic_order": "ferrimagnetic"}, "notes_on_the_results": {"notes": ["Within 1.5 eV of the Fermi level the density of states, per eV and atom and averaged over about 0.1 eV, is highest (1.84) at −0.55 eV. It stays above half of that from −2.03 to −0.18 eV, which reaches beyond those 1.5 eV. Unaveraged, it is under 0.002, as in a gap or a very light band, from about +0.68 to +1.43 eV.", "The remaining notes are on the crystal's structure and ground state.", "The electrons with a U may settle in several states, and this is the lowest that a search found in this cell.", "The crystal comes out as a metal with its U, which suits insulators: a U favours moments, and an order of charges or orbitals that would open a gap can be missed."]}, "run_times": {"this_property": ["Our DFT code, r²SCAN+U+rVV10 single point with density of states (9 atoms, 6×6×6 k-mesh, 11×11×11 k-mesh for the density of states, spin-polarised): 28 s on 16 vCPUs (Intel Xeon)."]}}